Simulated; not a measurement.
{"material": "HfO2 with Y on 3.12% of the cation sites and Nb on 3.12% of the cation sites, stress-free", "series": ["Fluorite oxides with 1 Y on cation sites and 1 Nb on cation sites, in a cell of 32 formula units, stress-free: the host changes", "HfO2 with 1 X on cation sites and 1 Nb on cation sites, in a cell of 32 formula units, stress-free: the element X changes", "HfO2 with 1 Y on cation sites and 1 X on cation sites, in a cell of 32 formula units, stress-free: the element X changes", "HfO2 with n Y on cation sites and n Nb on cation sites, in a cell of 32 formula units, stress-free: the number n changes"], "method": "Plane-wave PAW DFT in our DFT code, with static nuclei, in a neutral periodic cell of 32 formula units, Hf30YNbO64. Structures were searched with the learned potential PET-MAD, which also proposed the steps, and relaxed on r²SCAN+rVV10's forces at the k-point (¼, ¼, ¼). Values in r²SCAN, PBEsol and LDA are each relaxed again in that functional, on its own lattice, and HSE06's are single points on the r²SCAN+rVV10 structures. Energies, gaps and charges are taken on four k-points that include Γ, after a search for lower electronic states, which also tries spin in the main method, and in the others if the gap is narrow. A gap is between the last filled and the first empty level there, a defect's included. The smooth cutoff is centred at 570 eV, or 510 eV in HSE06. The cell's edges are free and its angles held, but for the monoclinic phase's own. The polar phase's long axis is a, its polar and spacer layers alternate along b, and its polar axis is c. Space groups are those of the pure oxides. Each phase was tested for a plateau by relaxing its atoms further, towards 0.001 eV/Å, and then its cell if they moved, and any fall of over 0.5 meV per formula unit was kept. The cations are in one fixed quasi-random arrangement. Coordinations are Hoppe's effective ones, with their weighted bond lengths. The search for the tetragonal phase leans against forms in which Hf and Zr lose their eighth bond, and of two searches for a sevenfold phase, one that keeps it whole is preferred to one that half collapses. Two cells' levels are lined up by the mean electrostatic potential at their O atoms. There is no vibrational, surface or interface energy.", "known_errors": ["The checks against measurements give mean differences, for r²SCAN+rVV10 unless another method is named. Our marks were set beforehand. A value's is in brackets, and changes between compositions or stresses have to be within 50% of their size, with 80% going the right way.", "The polar phase's lattice constants, against measured ones of HfO2 with Ce, Y or Zr and of ZrO2: 0.6% off on 16 values (mark 1%). This met our marks.", "The HSE06 gap, against a film of Hf0.5Zr0.5O2: 6% too high on 1 value (mark 10%). This met our marks.", "The tetragonal phase's energy over the monoclinic's at 0 K, against the heats of that change in hot HfO2 and ZrO2: 28% too high on 2 values (mark 30%); the change is 98% off. This missed our marks.", "Whether the dopants with which one lab found a high remanent polarisation (Y, La, Sr, Ba, Nd, Sm and Er) favour polar over monoclinic HfO2, at 6.25%, more than those with a low one (Al, Ga, In, Mg, Co and Ni): 42 of 42 pairs go the right way. This met our marks. The order within either group wasn't tested.", "Which way HfO2's phases move with more Y, Sr, Ba, Mg or Ce, against experiment: 5 of 6 go the right way. This met our marks. The wrong one is Mg's.", "Other dopants weren't checked, nor the effects of vacancies or strain.", "VASP's r²SCAN+rVV10 differs by 6% on 23 energies (of 36 meV per formula unit on average).", "In undoped crystals, on 33 energies (of 47 meV per formula unit on average), the differences from the RPA are 6% for r²SCAN+rVV10, 33% for r²SCAN, 13% for PBEsol, 35% for LDA and 50% for HSE06.", "A doped cell's stress-free phases are searched twice, the second time harder. So a lower form may remain.", "Another quasi-random arrangement of the dopants changed 84 energies between phases by 24% on average, and 28 meV per formula unit at most."], "energy_over_the_polar_phase_meV_per_formula_unit": {"monoclinic (P2₁/c)": {"r²SCAN+rVV10": -40.5, "r²SCAN": -57.5, "PBEsol": -57.2, "LDA": -46.2, "HSE06": -65.1, "methods_agree_on_the_sign": "yes"}, "antipolar orthorhombic (Pbca)": {"r²SCAN+rVV10": -19.6, "r²SCAN": -15.6, "PBEsol": -16.6, "LDA": -18.7, "HSE06": -12.9, "methods_agree_on_the_sign": "yes"}, "tetragonal (P4₂/nmc)": {"r²SCAN+rVV10": 68.4, "r²SCAN": 69.2, "PBEsol": 63.8, "LDA": 57.6, "HSE06": 63.7, "methods_agree_on_the_sign": "yes"}, "non-polar orthorhombic (Pbcn)": {"r²SCAN+rVV10": 63.9, "r²SCAN": 19.1, "PBEsol": 60.6, "LDA": 120.5, "HSE06": -6.0, "methods_agree_on_the_sign": "no"}}, "lowest_of_these": {"r²SCAN+rVV10": "monoclinic", "r²SCAN": "monoclinic", "PBEsol": "monoclinic", "LDA": "monoclinic", "HSE06": "monoclinic"}, "r²SCAN+rVV10_over_the_polar_phase_in_two_other_quasi_random_arrangements_searched_once_meV_per_formula_unit": [{"monoclinic": -40.9, "antipolar": -19.7, "tetragonal": 63.5, "Pbcn": 59.3}, {"monoclinic": -42.2, "antipolar": -18.7, "tetragonal": 67.7, "Pbcn": 61.4}], "changes": {"from": "HfO2, stress-free", "the monoclinic (P2₁/c) phase's energy over the polar phase's, in meV per formula unit": {"r²SCAN+rVV10": 3.7, "r²SCAN": 4.2, "PBEsol": 3.6, "LDA": 3.4, "HSE06": 4.2, "methods_agree_on_the_sign": "yes"}, "the antipolar orthorhombic (Pbca) phase's energy over the polar phase's, in meV per formula unit": {"r²SCAN+rVV10": 0.2, "r²SCAN": 0.4, "PBEsol": 0.1, "LDA": -0.1, "HSE06": 0.5, "methods_agree_on_the_sign": "too close to tell"}, "the tetragonal (P4₂/nmc) phase's energy over the polar phase's, in meV per formula unit": {"r²SCAN+rVV10": -12.9, "r²SCAN": -13.5, "PBEsol": -11.5, "LDA": -10.7, "HSE06": -13.5, "methods_agree_on_the_sign": "yes"}, "the non-polar orthorhombic (Pbcn) phase's energy over the polar phase's, in meV per formula unit": {"r²SCAN+rVV10": -2.0, "r²SCAN": -1.3, "PBEsol": -2.0, "LDA": -2.5, "HSE06": -1.9, "methods_agree_on_the_sign": "too close to tell"}, "the polar phase's gap, in eV": {"r²SCAN+rVV10": -1.45, "r²SCAN": -1.44, "PBEsol": -1.26, "LDA": -1.23, "HSE06": -1.5, "methods_agree_on_the_sign": "yes"}, "the polar phase's last filled and first empty levels, in eV": {"HSE06": [0.03, -1.47]}}, "phases": {"polar orthorhombic (Pca2₁)": {"search": "PET-MAD relaxed 51 starts, of which 51 kept this phase, and r²SCAN+rVV10 refined 2.", "r²SCAN+rVV10": {"a_b_c_A": [5.237, 5.025, 5.05], "volume_per_cation_site_A3": 33.22, "by_element": {"Y": {"coordination": 6.8, "bond_A": 2.255, "bader_charge_e": 2.25}, "Hf": {"coordination": 6.8, "bond_A": 2.131, "bader_charge_e": 2.73}, "Nb": {"coordination": 6.5, "bond_A": 2.045, "bader_charge_e": 2.88}, "O": {"coordination": 3.4, "bond_A": 2.129, "bader_charge_e": -1.36}}, "mean_anion_shifts_from_fluorite_A": {"tetragonal_along_a": 0.352, "polar_along_c": 0.285, "antipolar_along_c": 0.285}, "rms_shift_from_the_pure_phase_A": 0.05}, "r²SCAN": {"a_b_c_A": [5.254, 5.036, 5.066]}, "PBEsol": {"a_b_c_A": [5.233, 5.023, 5.048]}, "LDA": {"a_b_c_A": [5.187, 4.983, 5.003]}, "gap_eV": {"r²SCAN+rVV10": 3.53, "r²SCAN": 3.54, "PBEsol": 3.12, "LDA": 3.14, "HSE06": 4.64}}, "monoclinic (P2₁/c)": {"search": "PET-MAD relaxed 51 starts, of which 51 kept this phase, and r²SCAN+rVV10 refined 2.", "r²SCAN+rVV10": {"a_b_c_A": [5.261, 5.095, 5.19], "angles_deg": [90.0, 90.0, 99.2], "volume_per_cation_site_A3": 34.33, "by_element": {"Y": {"coordination": 6.8, "bond_A": 2.246, "bader_charge_e": 2.24}, "Hf": {"coordination": 6.7, "bond_A": 2.126, "bader_charge_e": 2.72}, "Nb": {"coordination": 6.4, "bond_A": 2.043, "bader_charge_e": 2.88}, "O": {"coordination": 3.4, "bond_A": 2.126, "bader_charge_e": -1.36}}}, "r²SCAN": {"a_b_c_A": [5.298, 5.119, 5.187], "angles_deg": [90.0, 90.0, 99.4]}, "PBEsol": {"a_b_c_A": [5.275, 5.103, 5.18], "angles_deg": [90.0, 90.0, 99.6]}, "LDA": {"a_b_c_A": [5.215, 5.053, 5.147], "angles_deg": [90.0, 90.0, 99.5]}, "gap_eV": {"r²SCAN+rVV10": 3.44, "r²SCAN": 3.4, "PBEsol": 3.0, "LDA": 3.06, "HSE06": 4.53}, "last_filled_and_first_empty_levels'_shifts_from_the_polar_phase_eV": {"HSE06": [0.03, -0.08]}}, "antipolar orthorhombic (Pbca)": {"search": "PET-MAD relaxed 51 starts, of which 51 kept this phase, and r²SCAN+rVV10 refined 2.", "r²SCAN+rVV10": {"a_b_c_A": [5.223, 4.997, 5.054], "volume_per_cation_site_A3": 32.98, "by_element": {"Y": {"coordination": 6.9, "bond_A": 2.259, "bader_charge_e": 2.25}, "Hf": {"coordination": 6.8, "bond_A": 2.134, "bader_charge_e": 2.73}, "Nb": {"coordination": 6.6, "bond_A": 2.05, "bader_charge_e": 2.88}, "O": {"coordination": 3.4, "bond_A": 2.131, "bader_charge_e": -1.36}}}, "r²SCAN": {"a_b_c_A": [5.233, 5.012, 5.069]}, "PBEsol": {"a_b_c_A": [5.221, 4.996, 5.051]}, "LDA": {"a_b_c_A": [5.18, 4.954, 5.007]}, "gap_eV": {"r²SCAN+rVV10": 3.63, "r²SCAN": 3.61, "PBEsol": 3.21, "LDA": 3.25, "HSE06": 4.74}, "last_filled_and_first_empty_levels'_shifts_from_the_polar_phase_eV": {"HSE06": [-0.13, -0.03]}}, "tetragonal (P4₂/nmc)": {"search": "PET-MAD relaxed 51 starts, of which 51 kept this phase, and r²SCAN+rVV10 refined 5.", "r²SCAN+rVV10": {"a_b_c_A": [5.183, 5.057, 5.052], "volume_per_cation_site_A3": 33.1, "by_element": {"Y": {"coordination": 7.7, "bond_A": 2.295, "bader_charge_e": 2.26}, "Hf": {"coordination": 6.6, "bond_A": 2.137, "bader_charge_e": 2.74}, "Nb": {"coordination": 4.2, "bond_A": 1.916, "bader_charge_e": 2.84}, "O": {"coordination": 3.2, "bond_A": 2.133, "bader_charge_e": -1.36}}, "rms_shift_from_the_pure_phase_A": 0.09, "share_of_Hf_and_Zr_with_eight_bonds_of_those_that_vacancies_allow": 1}, "r²SCAN": {"a_b_c_A": [5.212, 5.07, 5.065]}, "PBEsol": {"a_b_c_A": [5.174, 5.055, 5.05]}, "LDA": {"a_b_c_A": [5.106, 5.014, 5.008]}, "gap_eV": {"r²SCAN+rVV10": 3.86, "r²SCAN": 3.89, "PBEsol": 3.44, "LDA": 3.37, "HSE06": 4.97}, "last_filled_and_first_empty_levels'_shifts_from_the_polar_phase_eV": {"HSE06": [-0.15, 0.18]}}, "non-polar orthorhombic (Pbcn)": {"search": "PET-MAD relaxed 51 starts, of which 51 kept this phase, and r²SCAN+rVV10 refined 2.", "r²SCAN+rVV10": {"a_b_c_A": [5.715, 4.91, 5.207], "volume_per_cation_site_A3": 36.53, "by_element": {"Y": {"coordination": 5.8, "bond_A": 2.223, "bader_charge_e": 2.27}, "Hf": {"coordination": 5.8, "bond_A": 2.08, "bader_charge_e": 2.74}, "Nb": {"coordination": 5.6, "bond_A": 1.986, "bader_charge_e": 2.91}, "O": {"coordination": 2.9, "bond_A": 2.079, "bader_charge_e": -1.36}}}, "r²SCAN": {"a_b_c_A": [5.741, 4.914, 5.225]}, "PBEsol": {"a_b_c_A": [5.717, 4.913, 5.203]}, "LDA": {"a_b_c_A": [5.643, 4.891, 5.149]}, "gap_eV": {"r²SCAN+rVV10": 4.12, "r²SCAN": 4.11, "PBEsol": 3.7, "LDA": 3.73, "HSE06": 5.22}, "last_filled_and_first_empty_levels'_shifts_from_the_polar_phase_eV": {"HSE06": [-0.38, 0.21]}}}, "r²SCAN+rVV10_structure_of_the_polar_phase": {"cell_A": [[10.473, 0.0, 0.0], [0.0, 10.049, 0.0], [0.0, 0.0, 10.1]], "fractional_positions": {"Y": "0.0127 0.0068 0.0008", "Hf": "0.0170 0.0087 0.5002; 0.9833 0.2418 0.2512; 0.9849 0.2405 0.7505; 0.0156 0.5089 0.9997; 0.0161 0.5094 0.4999; 0.9824 0.7426 0.2523; 0.9828 0.7404 0.7496; 0.2337 0.0103 0.2511; 0.2340 0.0080 0.7491; 0.2641 0.2391 0.9961; 0.2663 0.2411 0.5005; 0.2338 0.5084 0.7510; 0.2686 0.7426 0.9981; 0.2661 0.7418 0.5009; 0.5160 0.0091 0.0007; 0.5166 0.0076 0.5001; 0.4861 0.2414 0.2521; 0.4839 0.2403 0.7505; 0.5167 0.5082 0.9992; 0.5166 0.5071 0.5007; 0.4836 0.7424 0.2487; 0.4849 0.7408 0.7492; 0.7343 0.0106 0.2493; 0.7338 0.0091 0.7505; 0.7658 0.2423 0.0010; 0.7675 0.2414 0.5015; 0.7330 0.5105 0.2502; 0.7339 0.5078 0.7490; 0.7671 0.7399 0.9976; 0.7653 0.7419 0.5007", "Nb": "0.2333 0.5093 0.2481", "O": "0.1360 0.1531 0.1303; 0.1175 0.1461 0.3766; 0.1328 0.1442 0.6234; 0.1252 0.1523 0.8701; 0.0690 0.4172 0.1885; 0.1872 0.4133 0.4241; 0.0676 0.4098 0.6785; 0.1847 0.4127 0.9336; 0.1392 0.6412 0.1283; 0.1176 0.6439 0.3739; 0.1342 0.6437 0.6246; 0.1171 0.6438 0.8758; 0.0713 0.9080 0.1943; 0.1871 0.9127 0.4357; 0.0657 0.9103 0.6816; 0.1911 0.9066 0.9246; 0.3827 0.1122 0.1256; 0.3678 0.1056 0.3758; 0.3835 0.1057 0.6245; 0.3690 0.1027 0.8750; 0.3131 0.3515 0.1869; 0.4348 0.3384 0.4326; 0.3157 0.3393 0.6812; 0.4323 0.3395 0.9320; 0.3809 0.6019 0.1271; 0.3613 0.6023 0.3710; 0.3836 0.6043 0.6234; 0.3686 0.6048 0.8744; 0.3190 0.8421 0.1782; 0.4347 0.8369 0.4303; 0.3181 0.8384 0.6800; 0.4386 0.8365 0.9323; 0.6314 0.1467 0.1257; 0.6173 0.1455 0.3753; 0.6335 0.1447 0.6251; 0.6149 0.1448 0.8758; 0.5653 0.4104 0.1807; 0.6844 0.4103 0.4308; 0.5659 0.4096 0.6805; 0.6824 0.4102 0.9303; 0.6316 0.6454 0.1252; 0.6141 0.6444 0.3755; 0.6331 0.6441 0.6248; 0.6185 0.6446 0.8743; 0.5663 0.9122 0.1825; 0.6844 0.9111 0.4309; 0.5658 0.9105 0.6803; 0.6847 0.9122 0.9323; 0.8762 0.1125 0.1311; 0.8680 0.1056 0.3769; 0.8840 0.1045 0.6251; 0.8609 0.1130 0.8710; 0.8188 0.3460 0.1806; 0.9355 0.3398 0.4323; 0.8173 0.3399 0.6804; 0.9370 0.3381 0.9342; 0.8842 0.6076 0.1246; 0.8656 0.6054 0.3751; 0.8830 0.6046 0.6238; 0.8673 0.5966 0.8740; 0.8180 0.8425 0.1783; 0.9344 0.8378 0.4328; 0.8148 0.8389 0.6800; 0.9297 0.8271 0.9247"}}, "run_times": ["one phase's search with PET-MAD, and its r²SCAN+rVV10 relaxations in our DFT code, 20 runs (96 atoms): 127 to 607 s each on 8 vCPUs (AMD EPYC).", "tighter r²SCAN+rVV10 relaxations of the phases in our DFT code, 15 runs (96 atoms): 59 to 295 s each on 8 vCPUs (AMD EPYC, Intel Xeon).", "r²SCAN+rVV10 single points in our DFT code, with a search for lower electronic states and Bader charges (96 atoms): 1,255 s on 16 vCPUs (AMD EPYC).", "the phases, bands and saddle relaxed again in r²SCAN, in our DFT code, with steps from PET-MAD (96 atoms): 2,420 s on 8 vCPUs (AMD EPYC).", "tighter r²SCAN relaxations of the phases in our DFT code (96 atoms): 299 s on 8 vCPUs (AMD EPYC).", "r²SCAN single points in our DFT code, with a search for lower electronic states (96 atoms): 550 s on 16 vCPUs (AMD EPYC).", "the phases, bands and saddle relaxed again in PBEsol, in our DFT code, with steps from PET-MAD (96 atoms): 1,798 s on 8 vCPUs (AMD EPYC).", "tighter PBEsol relaxations of the phases in our DFT code (96 atoms): 239 s on 8 vCPUs (AMD EPYC).", "PBEsol single points in our DFT code, with a search for lower electronic states (96 atoms): 155 s on 16 vCPUs (AMD EPYC).", "the phases, bands and saddle relaxed again in LDA, in our DFT code, with steps from PET-MAD (96 atoms): 2,623 s on 8 vCPUs (AMD EPYC).", "tighter LDA relaxations of the phases in our DFT code (96 atoms): 208 s on 8 vCPUs (AMD EPYC).", "LDA single points in our DFT code, with a search for lower electronic states (96 atoms): 135 s on 16 vCPUs (AMD EPYC).", "HSE06 single points in our DFT code, with a search for lower electronic states (96 atoms): 99 s on one H200.", "r²SCAN+rVV10 single points in our DFT code, with a search for lower electronic states, 3 runs (96 atoms): 212 to 243 s each on 16 vCPUs (AMD EPYC).", "HSE06 single points in our DFT code, with a search for lower electronic states (96 atoms): 88 s on one H100."]}